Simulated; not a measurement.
{"formula": "Rb2MoO4", "space_group": "C2/m", "property": "lattice thermal conductivity", "of": {"temperature_K": 300}, "method": {"name": "the phonons' Boltzmann equation with three-phonon, four-phonon and isotope scattering, and wave-like tunnelling between branches, on forces from r²SCAN", "program": "The DFT code, phono3py 4.13 and FourPhonon 1.3, with our own scripts for the force constants", "known_error": "In our tests near 300 K, some in PBEsol, crystals that were too anharmonic for this method or had imaginary modes came out at 0.3 to 4 times the measured value."}, "notes": ["An element's sites are numbered in the order in which the structure lists them.", "Wavevectors q are in the reciprocal axes of the conventional cell.", "The remaining notes are on the crystal's structure and ground state.", "In a wide-gap oxide of Ti, V, Nb, Ta, Mo or W, the gap in r²SCAN is typically 0 to 15% below the measured edge of absorption, by our tests."], "caution": "Some of these results are doubtful; see the notes after them.", "structure": {"cell": {"a": 12.849, "b": 6.233, "c": 7.853, "beta": 115.66}, "sites": [["Rb", "4i", 0.012, 0, 0.2381], ["Rb", "4i", 0.3441, 0, 0.2547], ["Mo", "4i", 0.3258, 0, 0.7783], ["O", "4i", 0.1754, 0, 0.6282], ["O", "4i", 0.4093, 0, 0.6483], ["O", "8j", 0.1421, 0.2682, 0.078]], "relaxed_in": "r²SCAN", "starting_structure": "a measured one from the Crystallography Open Database"}, "values": {"conductivity_W_per_m_K": null}, "ground_state": {"method": "r²SCAN", "program": "dft", "energy_above_hull_meV_per_atom": 0, "magnetic_order": "none"}, "notes_on_the_results": {"notes": ["The conductivity isn't settled, since the calculation gives its phonons a mean width of 12.8% of their frequencies, which is too wide for the method, whose limit is 8%. That width may be the method's error, since the crystal has stiff bonds, with phonons up to 906 cm⁻¹, and where such bonds swing, as in a molecular ion, this method can overstate four-phonon scattering. Without four-phonon scattering, whose calculated rates are unsure once they are so high, the mean width would be 4.0%. The fitted force constants give no imaginary phonon.", "The solution itself came to 0.58 W/(m K), as a mean over directions. That and the figures below may be far off, and count as no values. In our tests, crystals that were too anharmonic mostly came out at 0.4 to 0.9 times their measured conductivities, but CuI at 4 times. The force constants were fitted to the forces in 100 randomly displaced supercells, with Born charges found by perturbation theory with r²SCAN.", "By direction, the solution came to 0.57 W/(m K) along a, 0.54 along b and 0.62 along c.", "The heat capacity is 1.66 MJ/(m³ K). In displacements as large as classical thermal motion's, the cubic forces are 16% of the harmonic ones. The strongest bonds set that figure, which says little of a loosely held atom. Over all the modes, most of which carry little heat, the phonons' widths are on average 12.8% of their frequencies, and would be 4.0% without four-phonon scattering. Four-phonon collisions make 48% of the scattering of those that carry the heat.", "Half of the heat is carried by phonons below 34 cm⁻¹, and nine tenths below 312, in a spectrum that reaches 906 and whose widest gap runs from 363 to 819. Half is carried by free paths of over 2.8 nm, in modes that hold 1.5% of the heat capacity. Half is carried by phonons that are faster than 1.7 km/s, and half by those that live longer than 1.6 ps. These medians follow whichever modes still carry the heat, so more scattering can raise them.", "By frequency, in steps of 50 cm⁻¹ from zero, the shares of the heat are 66, 19, 5, 0, 0, 0 and 8%, with 3% above 350. By branch, counted from the lowest at each wavevector, the first 6 carry 19, 27, 21, 3, 2 and 1%, and the other 36 together 27%.", "These are the 8 modes with the largest shares of the heat on this mesh of 630 wavevectors, each with its number of equivalent wavevectors, its frequency, speed and lifetime, and their joint share: branch 2 at q = (1/5, 0, 0), ×2, 11 cm⁻¹, 2.9 km/s, 15 ps, 3.1%; branch 3 at q = (1/5, 0, 0), ×2, 20 cm⁻¹, 3.5 km/s, 10 ps, 3.1%; branch 3 at q = (1/5, 0, −1/7), ×2, 22 cm⁻¹, 3.2 km/s, 9.2 ps, 2.7%; branch 3 at q = (0, 1/9, 0), ×2, 19 cm⁻¹, 3.1 km/s, 7.3 ps, 2.0%; branch 3 at q = (0, 0, 1/7), ×2, 27 cm⁻¹, 3.8 km/s, 4.6 ps, 1.9%; branch 3 at q = (0, 1/9, 1/7), ×4, 30 cm⁻¹, 3.4 km/s, 3.6 ps, 1.9%; branch 1 at q = (1/5, 1/9, 0), ×4, 13 cm⁻¹, 2.4 km/s, 6.4 ps, 1.7%; branch 3 at q = (1/5, 1/9, −1/7), ×4, 28 cm⁻¹, 3.0 km/s, 3.6 ps, 1.5%. The modes nearest Γ also stand for the longer waves that the mesh misses, so their shares, and those of the lowest frequencies, depend on the mesh. The four-phonon rates are sampled at random, so the lifetime and share of a mode that is scattered mostly that way can be far off.", "It would be 107% higher without four-phonon scattering, the same with one isotope of each element, and the same by relaxation times, which treat every collision as resisting the flow. The rise without four-phonon scattering is more than those collisions' share suggests, partly since it rests on modes with little other scattering, which are sampled coarsely. Tunnelling between modes gives 47% of it, or 0.27 W/(m K), which is left out of the shares of the heat above. Our own correction for the longest sound waves, which phono3py's mesh samples poorly, gives 6% of the conductivity. In grains of 100 nm, whose walls scatter every phonon, it is 0.55 W/(m K), or 95% as much. That includes 0.27 W/(m K) of tunnelling, which was calculated again with the walls' scattering added to the modes' widths. Of the heat in those grains, tunnelling aside, half is carried below 38 cm⁻¹ and nine tenths below 318, and the lowest three branches carry 64%. With tunnelling, the conductivity within such a grain is 0.54 W/(m K) along a, 0.52 along b and 0.59 along c. Tunnelling isn't calculated again for the mean values without four-phonon scattering and with one isotope of each element, but is held at 0.27 W/(m K).", "By the fitted force constants, the lowest optical mode at Γ is 42 cm⁻¹, moving the atoms mostly along b, with 71% of its kinetic energy on Rb (52% on Rb2 and 18% on Rb1), 16% on O (13% on O3) and 14% on Mo; and the lowest mode of the waves that double the cell, at q = (0, 0, 1/2), is 17 cm⁻¹, moving the atoms mostly along a, with 52% of its kinetic energy on Rb (27% on Rb2 and 24% on Rb1), 28% on Mo and 20% on O. Under 40 cm⁻¹ the fit can be off by tens of cm⁻¹, and can hide a weak instability. A mode can be low because its atoms are heavy, so these shares needn't show which atom is held most loosely.", "At 300 K its phonons are strongly damped. Heat then also shifts their frequencies, which is left out, and can change the value by a third or more. The widths and the four-phonon share may be too high, and the conductivity too low, since the crystal has stiff bonds, with phonons up to 906 cm⁻¹, and where such bonds swing, as in a molecular ion, this method can overstate four-phonon scattering.", "A separate calculation of its harmonic spectrum, by frozen waves, found no imaginary mode at its own wavevectors."]}, "run_times": {"this_property": ["Drawing of randomly displaced supercells: 2 s on 4 vCPUs (AMD EPYC).", "r²SCAN single point, 64 runs: from 11 s (42 atoms, 2 k-points) to 23 s (56 atoms, 4 k-points) on 4 vCPUs (AMD EPYC), summing to 20 min.", "r²SCAN single point, 40 runs: from 8 s (42 atoms, 2×2×2 k-mesh) to 18 s (70 atoms, 4 k-points) on 16 vCPUs (AMD EPYC), summing to 7.5 min.", "r²SCAN DFPT permittivity and Born charges with their ground state (14 atoms, 36 k-points, further k-points of its own for the field's response): 11 s on 16 vCPUs (AMD EPYC).", "phono3py and FourPhonon, phonon Boltzmann transport with three-phonon scattering and randomly sampled four-phonon processes, after a fit of force constants to given forces (14 atoms, 630 three-phonon q-points): 6.5 min on 16 vCPUs (AMD EPYC).", "Together these used 5.1 vCPU-hours."]}}